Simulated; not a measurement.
{"material": "amorphous In₅₈Zn₂₅Si₁₇ oxide", "family": "amorphous oxide semiconductors", "design": {"base": "In", "second": "Zn", "second_percent": 25, "third": "Si", "third_percent": 17, "fourth": null, "fourth_percent": 0}, "nominal_atomic_percent": {"In": 23.58, "O": 59.35, "Si": 6.91, "Zn": 10.16}, "method": "One cell of this glass, which learned potentials quenched from the melt and DFT then relaxed. One cell's values scatter about the glass's. Springs kept the hot anions from pairing. So fast a quench leaves more disorder than a real glass has, and the composition may really crystallise or unmix. VASP then calculated the cells in r²SCAN+rVV10 at one k-point, without spin. A cell counts as relaxed if no force is over 0.15 eV/Å. A learned potential proposes how the ions follow a strain or a field, and directions in which it slides are pinned. That can leave one cell's modulus a fifth too high. The moduli are Voigt's averages, an upper bound. Neighbours are counted within 1.32 times the cation's usual distance to its three nearest anions, and their means are over the cations. The mean bond length averages each kind of bond's median. The formation energy is from the elements' crystals and molecules, whose runs had their own cutoff and k-meshes, with no correction. The electrons' responses are plain r²SCAN's. ε∞ is from our DFT code, by perturbation theory on a 3×3×3 mesh, with the cells as VASP had relaxed them. The ions' part of κ is VASP's, with Born charges from a finite field at one k-point. The spectrum is VASP's, of independent electrons on a 3×3×3 mesh, with the empty bands raised by HSE06's shift. Tauc's line is fitted where α is 30,000 to 200,000 per cm, and no gap is given where it ends well below the cells' lowest transitions. The index is at 633 nm, from our DFT code's ε∞, with that spectrum's dispersion.", "check_against_measurements": {"summary": "Against measurements on dense films and bulk glasses of oxides and oxynitrides, this method's mean error, and its root-mean-square error in a change, were: density 1% low and 5% (45 cases); Young's modulus 18% low and 21% (29 cases); index 1% high and 3% (34 cases); dielectric constant κ 3% low and 37% (76 cases); Tauc gap 13% low and 23% (31 cases, and 1 with no value). Over amorphous materials of all sorts, they were 1% high and 2% for 50 bond lengths, and 1% high and 13% for 53 coordination numbers. No formation energy or thermal conductivity was compared. Those cases had ε∞ from VASP's finite field at one k-point, so the index and κ with our DFT code's ε∞ haven't been compared with measurements.", "properties": {"density": {"bar": "met", "least_change_taken_as_resolved": "12%"}, "Young's modulus": {"bar": "missed, with an error in a change of 21% (23% among films), against a bar of 11% and 64% for predicting no change", "least_change_taken_as_resolved": "26%"}, "refractive index": {"bar": "missed, with an error in a change of 4.1% among films, against a bar of 3.5% and 19% for predicting no change", "least_change_taken_as_resolved": "7%"}, "dielectric constant κ": {"bar": "missed, with an error in a change of 37% (45% among films), against a bar of 15% and 90% for predicting no change", "least_change_taken_as_resolved": "57%"}, "mean bond length": {"bar": "missed, with an error in a change of 2.7% among films, against a bar of 2% and 22% for predicting no change", "least_change_taken_as_resolved": "4%"}, "mean coordination number": {"bar": "missed, with an error in a change of 13% (15% among films), against a bar of 10% and 69% for predicting no change", "least_change_taken_as_resolved": "17%"}}}, "atoms_in_the_cell": {"In": 24, "O": 60, "Si": 7, "Zn": 10}, "density_g_per_cm3": 5.837, "youngs_modulus_gpa": 88.519, "mean_coordination": 4.927, "mean_bond_length_angstrom": 2.038, "formation_energy_ev_per_atom": -1.983, "static_dielectric_constant": 13.413, "refractive_index": 2.02, "bulk_modulus_gpa": 91.537, "shear_modulus_gpa": 33.058, "electronic_dielectric_constant": 3.903, "hse06_gap_between_levels_at_gamma_ev": 2.521, "failures": [], "structure_from_the_learned_potential": {"cubic_cell_side_angstrom": 10.926, "positions_angstrom": {"In": [[10.54, 2.75, 9.865], [6.463, 9.805, 7.598], [3.438, 9.399, 6.104], [4.247, 5.458, 10.527], [4.792, 1.87, 0.444], [4.218, 4.182, 2.956], [7.659, 5.042, 4.908], [8.993, 7.971, 6.679], [2.236, 7.4, 2.587], [1.925, 0.451, 10.59], [8.885, 4.58, 1.581], [1.181, 8.685, 8.55], [6.95, 2.368, 6.621], [0.559, 10.043, 4.823], [9.405, 10.468, 9.333], [10.57, 7.28, 0.23], [10.107, 7.079, 3.628], [1.316, 4.143, 4.45], [1.482, 1.811, 2.547], [4.145, 10.632, 2.857], [5.267, 7.575, 3.519], [10.366, 10.304, 1.791], [7.743, 10.037, 4.062], [1.44, 5.558, 8.08]], "O": [[8.435, 8.319, 2.752], [7.405, 9.604, 9.525], [8.733, 3.94, 10.552], [6.94, 7.058, 4.995], [0.408, 6.857, 9.343], [5.324, 10.537, 0.114], [1.91, 3.885, 2.158], [3.034, 2.883, 4.096], [4.447, 10.098, 7.739], [10.253, 8.441, 5.11], [2.261, 9.434, 10.161], [6.509, 6.405, 2.299], [1.222, 10.699, 2.974], [6.736, 7.58, 7.644], [8.987, 1.441, 9.77], [0.292, 8.057, 2.082], [9.1, 5.961, 6.325], [4.615, 7.383, 9.984], [6.488, 2.6, 10.368], [2.381, 6.011, 0.696], [7.883, 10.754, 1.009], [8.593, 3.26, 5.716], [0.063, 3.925, 8.148], [10.846, 5.208, 1.009], [6.419, 5.248, 9.979], [7.27, 1.331, 4.464], [8.622, 6.606, 0.741], [0.549, 0.842, 8.814], [10.788, 0.84, 6.08], [9.566, 10.907, 3.641], [7.677, 3.72, 8.182], [10.093, 9.094, 8.021], [4.848, 2.617, 6.806], [3.526, 1.572, 9.661], [3.126, 0.931, 1.421], [2.251, 8.551, 4.554], [1.037, 6.126, 3.964], [6.722, 8.374, 0.656], [2.334, 4.892, 6.159], [0.037, 2.72, 3.788], [7.835, 9.629, 6.1], [1.609, 10.208, 6.945], [3.768, 6.123, 3.556], [6.638, 0.89, 7.942], [2.127, 7.401, 7.268], [3.607, 0.114, 4.812], [0.296, 1.266, 0.748], [5.548, 1.544, 2.446], [5.822, 5.301, 6.46], [2.166, 1.945, 7.097], [4.649, 7.677, 5.845], [9.072, 5.322, 3.438], [4.473, 3.908, 0.947], [7.958, 2.698, 2.165], [3.355, 4.727, 8.716], [10.276, 9.384, 10.875], [3.795, 8.66, 1.988], [6.18, 3.718, 3.868], [5.828, 9.554, 3.549], [1.465, 3.636, 10.475]], "Si": [[5.986, 6.901, 6.326], [6.757, 2.295, 3.239], [7.579, 7.43, 1.68], [7.275, 3.885, 9.731], [1.441, 4.671, 0.833], [1.012, 0.808, 7.226], [6.822, 9.918, 0.123]], "Zn": [[2.348, 6.777, 5.426], [4.696, 1.074, 8.196], [9.348, 4.331, 7.293], [4.152, 4.459, 6.885], [3.973, 8.89, 0.001], [2.534, 2.977, 8.773], [9.572, 1.774, 4.708], [3.557, 1.824, 5.598], [7.953, 1.674, 0.458], [6.446, 7.16, 9.553]]}}, "structure_relaxed_by_dft": {"cubic_cell_side_angstrom": 10.911, "positions_angstrom": {"In": [[10.526, 2.743, 9.863], [6.451, 9.76, 7.596], [3.42, 9.368, 6.128], [4.254, 5.472, 10.508], [4.771, 1.883, 0.444], [4.212, 4.18, 2.958], [7.656, 5.02, 4.892], [8.974, 7.945, 6.657], [2.23, 7.401, 2.58], [1.913, 0.446, 10.581], [8.845, 4.594, 1.56], [1.15, 8.684, 8.535], [6.95, 2.327, 6.615], [0.566, 10.032, 4.811], [9.355, 10.452, 9.317], [10.553, 7.284, 0.222], [10.104, 7.06, 3.638], [1.314, 4.135, 4.469], [1.481, 1.825, 2.538], [4.11, 10.609, 2.866], [5.263, 7.571, 3.511], [10.357, 10.295, 1.783], [7.729, 10.029, 4.059], [1.448, 5.564, 8.062]], "O": [[8.431, 8.296, 2.762], [7.379, 9.495, 9.544], [8.714, 3.927, 10.532], [6.948, 7.044, 4.983], [0.409, 6.843, 9.323], [5.314, 10.555, 0.093], [1.916, 3.9, 2.161], [3.031, 2.874, 4.097], [4.442, 10.077, 7.752], [10.254, 8.431, 5.113], [2.252, 9.418, 10.136], [6.51, 6.364, 2.309], [1.229, 10.696, 2.967], [6.757, 7.547, 7.622], [8.964, 1.442, 9.747], [0.283, 8.057, 2.078], [9.125, 5.938, 6.287], [4.652, 7.387, 9.953], [6.464, 2.595, 10.34], [2.378, 6.024, 0.69], [7.89, 10.735, 0.997], [8.581, 3.239, 5.696], [0.079, 3.918, 8.15], [10.82, 5.217, 1.01], [6.414, 5.247, 9.954], [7.238, 1.314, 4.462], [8.58, 6.629, 0.69], [0.55, 0.856, 8.808], [10.758, 0.85, 6.072], [9.551, 10.895, 3.625], [7.669, 3.707, 8.152], [10.051, 9.075, 8.014], [4.856, 2.591, 6.822], [3.506, 1.572, 9.653], [3.112, 0.935, 1.421], [2.265, 8.55, 4.529], [1.041, 6.112, 3.957], [6.651, 8.392, 0.752], [2.34, 4.887, 6.163], [0.042, 2.721, 3.783], [7.821, 9.609, 6.089], [1.596, 10.206, 6.94], [3.764, 6.126, 3.55], [6.666, 0.853, 7.955], [2.139, 7.42, 7.25], [3.611, 0.098, 4.829], [0.28, 1.28, 0.746], [5.531, 1.539, 2.437], [5.811, 5.283, 6.427], [2.154, 1.962, 7.074], [4.656, 7.676, 5.835], [9.058, 5.313, 3.416], [4.475, 3.923, 0.947], [7.945, 2.695, 2.167], [3.347, 4.73, 8.713], [10.28, 9.388, 10.844], [3.784, 8.66, 1.965], [6.169, 3.71, 3.869], [5.815, 9.548, 3.542], [1.461, 3.635, 10.473]], "Si": [[5.986, 6.884, 6.311], [6.739, 2.285, 3.235], [7.56, 7.419, 1.691], [7.259, 3.877, 9.701], [1.437, 4.682, 0.835], [1.001, 0.824, 7.215], [6.798, 9.899, 0.145]], "Zn": [[2.364, 6.766, 5.407], [4.712, 1.064, 8.223], [9.356, 4.298, 7.264], [4.159, 4.435, 6.891], [3.974, 8.886, 10.886], [2.521, 2.975, 8.761], [9.557, 1.77, 4.687], [3.561, 1.815, 5.601], [7.94, 1.679, 0.459], [6.507, 7.171, 9.56]]}}, "run_times": ["r²SCAN response to a field in our DFT code, 4 runs (101 to 103 atoms): 25 to 34 s each on one H100."]}